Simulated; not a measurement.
{"property": "core-level binding energies and their shifts (XPS)", "surface": "bare Ge(111), with adatoms and rest atoms (2×2)", "species": "The face's own top atoms, with nothing added.", "structure_from": "r²SCAN+rVV10 in our DFT code relaxed it.", "series": ["Core levels of Ge(111), changing how the surface is ended"], "slab": "The slab was cut from the bulk crystal, with 3 bilayers, adatoms on T4 sites and an H-capped back. The lowest bilayer and its H are held. Here its cell has 75 Ge and 12 H in all, on 1.66 nm². The (2×2) pattern is a model of the real face's larger c(2×8) reconstruction.", "definition": "A binding energy is the energy that takes one electron out of that atom's core shell, with the other electrons relaxed and the nuclei held, as in the main line of an X-ray photoelectron spectrum (XPS). It counts from the clean face's vacuum level, with the substrate's own lines held where they are on the clean face, as spectra are aligned in practice. A measured spectrum counts from the sample's Fermi level, and so lies several eV lower, so it's the distances between the lines here, the substrate's included, that compare with one. A shift is this line less the other, so that a positive one is a higher binding energy. Its initial-state part is the change in the depth of the shell's Kohn–Sham level without a hole, and its final-state part is the rest, which is negative where the hole is better screened. Satellites, multiplets and vibrations are left out.", "method": "Plane-wave PAW DFT in VASP 6.6.1, in r²SCAN, HSE06 and PBEsol, all on that one structure, with a cutoff of 450 eV, real-space projectors, Gaussian smearing of 0.05 eV, a shifted 2×2 mesh, and the Coulomb kernel cut off across the vacuum. The PAW files are Ge_d and H. Each energy is the difference of two self-consistent total energies, with and without the hole (ΔSCF). The hole is spherical and has no spin, and the rest of the core is frozen. The runs have no spin. The electron leaves the slab. Our own classical correction turns the thin slab, with a hole in every cell, into a thick solid with one hole. It treats the hole as a charge in a layered dielectric (after Komsa and Pasquarello, Phys. Rev. Lett. 110, 095505, 2013), whose permittivity is the slab's own answer to a field in r²SCAN. With a hole the bands' fillings are held, with few or no empty bands, so VASP's warnings of too few bands and of their order are expected. The energy is minimised until a step gains under 3 meV, or for at most 16 steps (twice, if those still gain over 30), in PBEsol from the ground state's orbitals, and then in each other functional from the last one's. That aims at the state which grows out of the ground state, though where the hole pulls an empty level down, electrons can drift into it. Ge's 3d shell is in the valence, so a hole in its 3p shell stands in for one in 3d. HSE06 took one point of that mesh, plus r²SCAN's change from there to the whole mesh. Charges are Bader's, from critic2, and count the hole's own. They're only a rough guide to a shift, since a hole makes its atom's basin swell, and the border between two atoms of one element moves easily. A bond here is a distance within about 0.4 Å of the sum of two covalent radii.", "scale": "The calculation gives only differences, so each functional is made to match one measured line of each element, which no shift depends on: Ge 3d5/2 at 36.85 eV in GeH4 gas (our estimate from the unresolved doublet's 36.9 eV in Perry and Jolly, 1973, on a later calibration).", "known_errors": "Our lab check was on bare and ended faces of Si, Ge, diamond and SiC, small organic molecules on Si and Ge, and bare III–V faces. r²SCAN missed 31 measured shifts between two lines of one element in one sample by 0.12 eV on average, or 25% of their mean size (HSE06 by 0.12 eV and PBEsol by 0.14 eV), and by 0.6 at most, and had the right sign in 24 of the 25 of 0.2 eV or more. It missed 6 distances between lines of unlike elements by 0.17 eV on average, or 0.06% (HSE06 by 0.16 eV and PBEsol by 0.24 eV), and by 0.3 at most. In a change of those from one species or surface to another it missed by 0.23 eV, or 25% of the changes' mean size. That met our own marks. On the molecules by which we chose the PAW files, r²SCAN's shifts differed on average from those of all-electron PySCF, whose whole core relaxes, by 0.04 eV for Ge (1%; 5 molecules; 0.10 eV in the final-state part alone). In tests on a few insulators and semiconductors, a line moved by 0.03 eV on average and 0.16 at most with the holes twice as far apart, at the same coverage (21 holes, in PBEsol); by 0.03 eV on average and 0.10 at most with a thicker slab (9 holes, in PBEsol); by 0.01 eV on average and 0.08 at most with a finer k-mesh (15 holes, in PBEsol); by 0.03 eV on average and 0.13 at most with a cutoff of 600 eV and exact projectors (9 holes, in r²SCAN). A line also depends on its structure: bonds 0.02 Å shorter moved one molecule's Hf 4f by 0.22 eV.", "substrate": {"about": "Its own lines are of a hole on one atom near the clean slab's middle, which is only 4 Å under its outermost atoms, moved by their initial-state shifts to the mean of that element's atoms there.", "binding_energy_eV": {"Ge 3d5/2": {"r²SCAN": 33.83, "HSE06": 33.83, "PBEsol": 33.86}}, "standard_deviation_of_those_atoms'_levels_in_r²SCAN_eV": {"Ge": 0.07}, "electronic_permittivity_in_the_slab's_middle_in_r²SCAN": 17.8}, "lines": [{"line": "Ge 3d5/2", "atom": "Ge1", "which_is": "Ge bonded to 4 Ge", "atoms_like_it_with_itself": 3, "bond_lengths_ang": {"Ge": [2.58, 2.63, 2.63, 2.64]}, "height_over_the_clean_face's_outermost_heavy_atom_ang": 0.0, "binding_energy_eV": {"r²SCAN": 33.83, "HSE06": 33.92, "PBEsol": 33.86}, "shifts": [{"from": "the substrate's own line", "eV": {"r²SCAN": 0.0, "HSE06": 0.09, "PBEsol": 0.01}, "initial-state_part_in_r²SCAN_eV": 0.1, "final-state_part_in_r²SCAN_eV": -0.1}], "in_r²SCAN": {"bader_charge_without_and_with_the_hole_e": [0.14, -0.09], "correction_for_the_hole's_images_already_included_eV": 1.59}}, {"line": "Ge 3d5/2", "atom": "Ge2", "which_is": "Ge bonded to 3 Ge", "atoms_like_it_with_itself": 3, "bond_lengths_ang": {"Ge": [2.48, 2.48, 2.48]}, "height_over_the_clean_face's_outermost_heavy_atom_ang": -0.7, "binding_energy_eV": {"r²SCAN": 33.04, "HSE06": 33.06, "PBEsol": 33.17}, "shifts": [{"from": "the substrate's own line", "eV": {"r²SCAN": -0.78, "HSE06": -0.77, "PBEsol": -0.69}, "initial-state_part_in_r²SCAN_eV": -0.87, "final-state_part_in_r²SCAN_eV": 0.09}], "in_r²SCAN": {"bader_charge_without_and_with_the_hole_e": [0.08, -0.16], "correction_for_the_hole's_images_already_included_eV": 1.61}}, {"line": "Ge 3d5/2", "atom": "Ge3", "which_is": "Ge bonded to 4 Ge", "atoms_like_it_with_itself": 9, "bond_lengths_ang": {"Ge": [2.49, 2.5, 2.5, 2.63]}, "height_over_the_clean_face's_outermost_heavy_atom_ang": -1.4, "binding_energy_eV": {"r²SCAN": 33.55, "HSE06": 33.6, "PBEsol": 33.6}, "shifts": [{"from": "the substrate's own line", "eV": {"r²SCAN": -0.28, "HSE06": -0.23, "PBEsol": -0.25}, "initial-state_part_in_r²SCAN_eV": -0.18, "final-state_part_in_r²SCAN_eV": -0.1}], "in_r²SCAN": {"bader_charge_without_and_with_the_hole_e": [-0.06, -0.39], "correction_for_the_hole's_images_already_included_eV": 1.63}}, {"line": "Ge 3d5/2", "atom": "Ge4", "which_is": "Ge bonded to 4 Ge", "atoms_like_it_with_itself": 9, "bond_lengths_ang": {"Ge": [2.48, 2.5, 2.51, 2.51]}, "height_over_the_clean_face's_outermost_heavy_atom_ang": -2.0, "binding_energy_eV": {"r²SCAN": 33.63, "HSE06": 33.66, "PBEsol": 33.69}, "shifts": [{"from": "the substrate's own line", "eV": {"r²SCAN": -0.2, "HSE06": -0.17, "PBEsol": -0.17}, "initial-state_part_in_r²SCAN_eV": -0.19, "final-state_part_in_r²SCAN_eV": -0.01}], "in_r²SCAN": {"bader_charge_without_and_with_the_hole_e": [0.02, -0.33], "correction_for_the_hole's_images_already_included_eV": 1.6}}], "agreement_of_the_functionals": {"shifts_whose_sign_they_agree_on": 3, "shifts_whose_sign_they_disagree_on": 0, "other_shifts_within_0.1_eV_of_zero_in_one_or_more": 1, "their_mean_span": "0.06 eV, or 19% of the shifts' mean size"}, "structure": {"about": "In Å, with z along the outward normal. The atoms with lines are numbered, and the slab's nearest atoms follow.", "cell_ang": [[13.856, 0.0, 0.0], [-6.928, 12.0, 0.0], [0.0, 0.0, 21.0]], "atoms": ["Ge1 0.00 0.00 0.00", "Ge2 -2.31 -4.00 -0.72", "Ge3 1.10 -9.91 -1.44", "Ge4 -0.17 -3.99 -1.97", "Ge -3.38 -5.85 -1.97", "Ge -3.38 -2.14 -1.97", "Ge 0.01 -7.98 -2.58", "Ge -0.17 -11.99 -1.97", "Ge 3.55 -9.85 -1.97", "Ge 1.10 -1.91 -1.43", "Ge 0.02 -4.00 -4.47", "Ge 1.11 -6.08 -1.43", "Ge 0.01 0.02 -2.58", "Ge -2.20 0.00 -1.44", "Ge 0.00 -8.00 0.00", "Ge 1.11 1.92 -1.43"]}, "run_times": ["the ground state of a slab in VASP, in PBEsol and then r²SCAN, with its answer to a field (87 atoms): 2,728 s on 16 vCPUs (AMD EPYC).", "the ground state of a slab in VASP, in PBEsol and then r²SCAN and then HSE06 (87 atoms): 8,576 s on 16 vCPUs (AMD EPYC).", "a core hole of a slab in VASP, in PBEsol and then r²SCAN, 5 runs (87 atoms): 708 to 1,194 s each on 16 vCPUs (AMD EPYC, Intel Xeon).", "a core hole of a slab in VASP, in PBEsol and then r²SCAN and then HSE06, 5 runs (87 atoms): 2,574 to 4,753 s each on 16 vCPUs (AMD EPYC, Intel Xeon)."]}